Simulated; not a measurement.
{"formula": "Tl2Ag2USe4", "space_group": "C2/m", "property": "magnetic ordering temperature, exchange couplings and magnons", "method": {"name": "r²SCAN linear response, with a classical Monte Carlo", "program": "The DFT code and UppASD 6.0.2", "known_error": "Our tests had too few crystals with such spins to give its error."}, "notes": ["The spins are turned slightly, with all the electrons free to relax, and the energy is mapped on E = −Σ J e·e over pairs of unit vectors, so a positive J favours parallel spins.", "The response is on a k-mesh of 450 points, with 102 empty bands and a smearing of 0.1 eV.", "The Curie–Weiss temperature is much rougher than an ordering temperature, and can have the wrong sign where couplings compete.", "With the same couplings, quantum spins S would have mean-field and Curie–Weiss temperatures (S + 1)/S times as large as these classical ones.", "The remaining notes are on the crystal's structure and ground state.", "A partly filled 5f shell has several states in r²SCAN, and a calculation can end in one that is up to 0.1 eV per atom above the lowest, with another gap and another ranking of the magnetic orders.", "The ground state's moments on uranium are the spins alone, without the orbital moments that spin–orbit coupling brings. The real moments on uranium, and their order, may be quite different, or they may vanish.", "r²SCAN puts the filled 5f levels of uranium too high and the empty ones too low, so the real gap may be much wider than r²SCAN's.", "With spin–orbit coupling a gap in r²SCAN+rVV10 is usually too narrow, so it needn't be nearer the real one than the gap without.", "r²SCAN+rVV10 can choose the wrong magnetic order, or give one to a crystal that really has none."], "caution": "Some of these results are doubtful; see the notes after them.", "structure": {"cell": {"a": 14.464, "b": 4.274, "c": 9.459, "beta": 127.14}, "sites": [["Tl", "4i", 0.3702, 0, 0.2917], ["Ag", "4i", 0.3076, 0, 0.6277], ["U", "2a", 0, 0, 0], ["Se", "4i", 0.0719, 0, 0.3539], ["Se", "4i", 0.3453, 0, 0.9383]], "relaxed_in": "r²SCAN+rVV10", "starting_structure": "a measured one from the Crystallography Open Database"}, "values": {"curie_temperature_K": null}, "ground_state": {"method": "r²SCAN+rVV10", "program": "dft", "energy_above_hull_meV_per_atom": 0, "magnetic_order": "ferromagnetic"}, "notes_on_the_results": {"notes": ["Because of the f moments of U, none of the figures below is given as a value.", "In this calculation it is an insulator. Its spins are U 2.00 μB, with what they induce around them. Spin–orbit coupling is left out, and the functional describes the f moments of U badly, so what follows may be far from the truth.", "The chief couplings in meV, each with the first atom's number of such neighbours: U–U +5.44 (2 at 4.27 Å), +0.10 (4 at 7.98 Å), +0.16 (2 at 8.55 Å), +0.03 (4 at 9.66 Å).", "All of one atom's couplings add up to: U +11.5 meV. The model fades them out between 7 and 14 Å, and each sum is of the faded ones, though the chief couplings are given whole.", "In the model this order is stable against every small turn, so no spiral, canting or other order lies lower.", "In a classical Monte Carlo (UppASD) it orders at 8.9 K, against 44 K in mean field. In one direction its order has next to no stiffness, since its layers or chains are hardly coupled or since couplings cancel, and a lone layer or chain of such spins never quite orders. So the Monte Carlo's figure is only an estimate: the temperature at which the order spreads across the finite sample that was simulated, or across one of its layers. Whether and where the real crystal orders would depend on its anisotropy and on quantum fluctuations, which are left out. The Curie–Weiss temperature is +44 K.", "Magnons, by UppASD's linear spin-wave theory without anisotropy: their band is 22 meV wide, and the stiffness D of ħω = Dq² is 8.6 meV Å², the geometric mean of three principal values that run from 0.68 to 110. That is an exchange stiffness A of 0.03 pJ/m.", "In our tests this response put near neighbours' couplings up to about 4 meV too far in favour of the order that it started from. With couplings as weak as these, that can decide whether the order is stable, and raise its temperature and its magnons' energies and speeds."]}, "run_times": {"this_property": ["r²SCAN single point (9 atoms, 81 k-points, spin-polarised, light settings): 31 s on 4 vCPUs (AMD EPYC).", "r²SCAN single point with exchange couplings (9 atoms, 450 k-points, spin-polarised): 24 min on 16 vCPUs (AMD EPYC).", "UppASD, classical Heisenberg Monte Carlo temperature scan with the model's ground state and spin waves (1 spin and 23 couplings per cell, supercells of some thousands of spins): 19 s on 16 vCPUs (Intel Xeon).", "Together these used 6.5 vCPU-hours."]}}